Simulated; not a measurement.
{"step": "WHOF3* + H* → WOF3* + H2*", "face": "W(110)", "about": "Part of a network of reactions for the thermal atomic layer deposition of W on itself. The slab was cut from the crystal at rev-vdW-DF2's lattice (a = 3.172 Å), and is 6.7 Å thick, with its lowest 50% of atoms held. In rev-vdW-DF2's tests of this slab with Cl, CO and an adatom, a finer k-mesh than the energies' moved an energy of adsorption by up to 0.04 eV (2.1%), a wider cell (where the site was the same) by 0.010 eV (0.5%), and more held layers by 0.02 eV (0.8%), where the percentages are of those energies' mean size.", "method": "Plane-wave PAW DFT in our DFT code. rev-vdW-DF2 made the structures and vibrations, from starts that learned potentials proposed, and r²SCAN+rVV10, optB88-vdW and RPBE are single points on those structures. optB88-vdW is close kin to rev-vdW-DF2, so their agreement shows little, and RPBE has no dispersion, so it binds large fragments too weakly. A star marks what is adsorbed. Each fragment is alone in its cell on a clean face, where a film that grows is crowded and rough. Energies are electronic, with no zero-point energy unless they say so. The slab is W64, with its lowest 32 atoms held, in a cell of 1.14 nm² by 25 Å, with a dipole correction. Its k-mesh is 3×3 for structures and 3×3 for energies, which are extrapolated from a Gaussian smearing of 0.2 eV. Each energy had a search for lower electronic states. rev-vdW-DF2's also tested for a magnet, and the other methods have spin only where it found one. Reactants and products are each at their lowest found, and apart, from runs that aren't among those timed here. For a metal complex that any cycle doses, a whole silane, H2, O2, O3 and N2O, that is only among the forms in which it lands from the gas.", "search": "The learned potential PET-MAD began 36 scans and 80 guesses with the bonds half made, and refined the lowest.", "known_errors": ["Against 9 binding energies of H, O and small molecules on Ru, Rh and Ir, derived from measurements, the mean absolute error was 0.33 eV (29% of the mean size) in rev-vdW-DF2, 0.49 (43%) in r²SCAN+rVV10, 0.33 (29%) in optB88-vdW and 0.29 (25%) in RPBE. In rev-vdW-DF2, all of them were too strong. RPBE's error is mostly that of NH₃ and two alkanes, which it binds too weakly or not at all. In rev-vdW-DF2, 7 differences between them of over 0.2 eV (0.61 on average) were 25% off, and 100% had the right sign. So rev-vdW-DF2 missed our pass mark (0.2 eV and 25%, with differences under 50% off and 85% right in sign). Trends between faces are barely tested. No measured case had a halogen, a precursor or a large ligand, or was on Mo or a compound.", "In all 26 whole reactions that were checked against tabulated enthalpies (of metal halides, carbonyls and RuO₄), all four methods put the way from the gaseous precursor to the film too far uphill, by a mean 1.6 to 1.9 eV a molecule (47% to 57% of the mean size). Their spread doesn't show this error, and how it's shared among the steps is unknown.", "A random 162 steps were searched again on PET-MAD alone, about three times as hard and from another seed. In rev-vdW-DF2 its top was over 0.1 eV lower (about 14% of a typical barrier) in 24, and that much higher in 11. Only 10 of the lower ones were converged saddles that lead to the products, and those were at most 0.5 eV lower.", "As a test of the program alone, VASP made r²SCAN+rVV10 single points on the same structures for 1099 steps of smaller fragments without spin. Its barriers differed from our DFT code's by a mean 0.004 eV (0.6% of their mean size), and by at most 0.03."], "outcome": "Its barrier is unknown, which doesn't show that the step is slow. The search with the potential found no path from these reactants to these products.", "reaction_energy_eV": {"rev-vdW-DF2": 0.09, "r²SCAN+rVV10": 0.19, "optB88-vdW": 0.05, "RPBE": 0.0, "range": "0.19 eV, of values near zero (0.14 eV without RPBE)", "signs": "too near zero to tell"}, "run_times": ["a search for a fragment's poses with the learned potential PET-MAD (70 atoms): 515 s on 16 vCPUs (AMD EPYC).", "a search for a step's saddles with the learned potential PET-MAD (71 atoms): 1,747 s on 16 vCPUs (Intel Xeon)."]}